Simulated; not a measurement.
{"formula": "LaSiBO5", "space_group": "P3_1", "property": "second-order optical susceptibility", "method": {"name": "r²SCAN perturbation theory to third order, for the electrons at low frequency with the ions held", "program": "The DFT code, with our own scripts for the figures over directions", "known_error": "In our tests on 17 crystals with gaps over 1.5 eV in r²SCAN, a main entry was typically 15% from the one measured with infrared light and at worst 3 times it, in NaNO₂, and small entries were far rougher."}, "notes": ["The response has local fields but no excitons, and keeps r²SCAN's own gap, which is about 5.2 eV on its k-mesh, though a mesh can miss the band edges.", "d is half of χ⁽²⁾, in Voigt's notation with x along a and z along c. Symmetry, and Kleinman's at low frequency, gives the entries that aren't listed, and all change sign in the inverted crystal.", "A powder's d is Kurtz and Perry's root mean square over orientations, which ignores phase matching. The largest d is a size, without its sign.", "Miller's ratio is the powder's d over the cube of the mean linear susceptibility.", "The remaining notes are on the crystal's structure and ground state.", "The gap in r²SCAN is typically 20 to 30% too narrow, by our tests."], "caution": "The crystal's structure or ground state is in some doubt; see the notes after the results.", "values": {"powder_d_pm_per_V": 0.67, "largest_d_with_pump_and_harmonic_polarised_alike_pm_per_V": 0.97, "light_polarised_for_that_d": "at θ = 74° from z and φ = −7° from x", "d_pm_per_V": {"d11": 0.74, "d33": -0.64, "d31": 0.35, "d22": 0.31}, "refractive_indices_for_light_polarised": {"across c": 1.803, "along c": 1.818}, "miller_ratio_pm_per_V": 0.057}, "structure": {"cell": {"a": 6.89, "c": 6.738}, "sites": [["La", "3a", -0.0008, 0.4093, 0], ["Si", "3a", -0.002, 0.4135, 0.5016], ["B", "3a", 0.1011, 0.1133, 0.3123], ["O", "3a", -0.0513, 0.9476, 0.4518], ["O", "3a", 0.1348, 0.6068, 0.6611], ["O", "3a", 0.1532, 0.3465, 0.361], ["O", "3a", 0.3324, 0.1414, 0.3137], ["O", "3a", 0.5458, 0.3987, 0.6716]], "relaxed_in": "r²SCAN", "starting_structure": "a measured one from the Crystallography Open Database"}, "ground_state": {"method": "r²SCAN", "program": "dft", "energy_above_hull_meV_per_atom": 0, "magnetic_order": "none"}, "notes_on_the_results": {"notes": ["The remaining notes are on the crystal's structure and ground state.", "The crystal's relaxation moved far from the starting structure."]}, "run_times": {"this_property": ["r²SCAN DFPT Raman tensors and χ⁽²⁾ with their ground state (24 atoms, 3×3×3 k-mesh, further k-points of its own for the field's response): 59 s on 16 vCPUs (AMD EPYC)."]}}